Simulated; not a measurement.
{"formula": "BaEuI4", "space_group": "C2/c", "property": "Mössbauer parameters", "of": {"nucleus": "151Eu"}, "method": {"name": "r²SCAN+rVV10", "program": "dft", "known_error": "In our tests its isomer shifts missed 26 measured ones by 1.3 mm/s on average, of a range of 14."}, "notes": ["The parameters are for atoms at rest. Velocities are for the γ ray of 21.54 keV. The coupling is eQVzz, for the ground level's tabulated quadrupole moment Q of +903 mb (Stone, IAEA, INDC(NDS)-0833, 2021).", "The isomer shift is against EuF₃, from the density at the nucleus by a straight line that is fitted to the measured shifts of 26 sites. It spreads the shifts of Eu(II) about half as widely again as they are measured. For Eu(III) it has held only in oxides and a fluoride. Beside Cl and Br, r²SCAN left that ion partly divalent, and its shift 4 mm/s too low. We haven't compared this nucleus's calculated couplings with measured ones.", "Spin–orbit coupling is left out, which can move the gradients at and beside Eu and I. In our tests it moved some heavy elements' by next to nothing, and Bi's in Bi₂Se₃ by over half.", "The gradients are those of the magnetic state, whose order, uneven filling of the orbitals or slight distortion can give a site a gradient or an asymmetry that the structure's symmetry forbids.", "The remaining notes are on the crystal's structure and ground state.", "r²SCAN can make the volume of a compound of divalent Eu 5% too small.", "r²SCAN puts europium's filled 4f states too high, so the real gap may be much wider than r²SCAN's.", "With spin–orbit coupling a gap in r²SCAN+rVV10 is usually too narrow, so it needn't be nearer the real one than the gap without.", "r²SCAN+rVV10 can choose the wrong magnetic order, or give one to a crystal that really has none."], "caution": "The crystal's structure or ground state is in some doubt; see the notes after the results.", "values": {"sites": {"Eu": {"isomer_shift_mm_per_s": -13.6, "quadrupole_coupling_mm_per_s": -6.01, "Vzz_1e21_V_per_m2": -4.79, "asymmetry": 0.36, "Vzz_axis": "at 48° to its shortest bond (to I)"}}}, "structure": {"cell": {"a": 10.282, "b": 16.563, "c": 8.068, "beta": 127.99}, "sites": [["Ba", "4e", 0, 0.1354, 0.25], ["Eu", "4e", 0, 0.5759, 0.25], ["I", "8f", 0.1428, 0.2847, 0.6359], ["I", "8f", 0.2336, 0.0343, 0.7529]], "relaxed_in": "r²SCAN+rVV10", "starting_structure": "a calculated one from the Alexandria database"}, "ground_state": {"method": "r²SCAN+rVV10", "program": "dft", "energy_above_hull_meV_per_atom": 37, "magnetic_order": "ferromagnetic", "kind_of_order_is_decided_in_this_method": false}, "notes_on_the_results": {"notes": ["No hyperfine field is given, since in our tests at Eu and Gd its contact part was 3 to 8 times the whole measured field.", "The remaining notes are on the crystal's structure and ground state.", "Another structure of this formula, one built by analogy in space group C2/c too but with its atoms arranged differently, lies 10 meV per atom below the crystal.", "The magnetic order is undecided, since the lowest states are too close to rank with confidence.", "The gap depends on the order: in r²SCAN+rVV10 and on the same k-points, another state, with opposed spins and no net moment, has a gap that is 0.06 eV wider."]}, "run_times": {"this_property": ["r²SCAN+rVV10 single point with electric field gradients (12 atoms, 96 k-points, spin-polarised): 68 s on 16 vCPUs (Intel Xeon)."]}}